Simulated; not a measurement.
{"material": "amorphous SiO₂/largely crystalline HfO₂ with an oxide layer of 50% Ge and 50% Ho", "family": "dipole layers between amorphous silica and largely crystalline hafnia", "design": {"dopant": "Ho", "codopant": "Ge", "share": 50}, "added_cations_1e14_per_cm2": {"Ge": 3.63, "Ho": 3.63}, "method": "Learned potentials made this structure. NEP89 quenched the two films, and PET-MAD relaxed them, and then, with every mass set to 25 u, melted the middle of the stack at 5000 K, held it at 3200 K for 4.5 ps, cooled it to 1400 K in 9 ps and then to 100 K, and relaxed it. r²SCAN in our DFT code at 500 eV (PAW, Γ point, dipole correction) then relaxed it for up to 12 steps, towards 0.12 eV/Å. Atoms tagged 0 stayed where the potentials put them, and those tagged 2 moved as one body. The undoped stacks' and crystalline oxides' values were calculated beforehand in our DFT code, with the same PAW files. A threshold shift is the vacuum step of a blank, which is the same stack with a layer of HfO₂, less this stack's. The learned potential is poor for open 4f shells, so it melted Y in place of Ho, and only the DFT relaxation tells the two apart. There Ho is trivalent, with its 4f electrons held in the core, so their levels are left out of the gap.", "check_against_measurements": "This method missed its check: for six elements, differences between mean shifts were 0.32 V off, where 0.25 was allowed and predicting no change gives 0.44. That supports a large change's direction, and not its size. The other quantities are unchecked. No measured shift was compared for Ge. No measured shift was compared for Ho.", "limits": "There is no silicon channel, gate metal or fixed charge, and the layer was put at the interface by hand. The potentials have no explicit long-range electrostatics. PET-MAD's energies favour large dipoles more than r²SCAN's do, so it probably exaggerates differences between layers. The slab's free faces can set its gap. The melt's height is fixed by an assumed volume for each oxide, which the added thickness mostly repeats.", "note": "This is one small glass. Its step scatters from glass to glass by 0.6 to 1.2 V, depending on the layer, so only the mean of many is a prediction. A state's shares are as our DFT code divides it among the atoms, and another division would give other shares.", "caution": "Some of these results are doubtful; see the notes after them.", "zero_of_the_shifts": "The blank only adds HfO₂ to HfO₂, which should shift nothing, yet its vacuum step lies 0.26 ± 0.05 V from that of the stack with no layer, for an unknown cause. So the zero of these shifts is unsure by about that much, and those from the blank were mostly more negative than the measured ones. This layer's mean shift is negative from the blank and positive from the stack with no layer, so the calculation doesn't show which way it moves a threshold.", "threshold_shift_of_all_cells_V": {"mean": -0.225, "standard_error": 0.069, "cells": 126, "mean_from_the_stack_with_no_layer": 0.033}, "r2SCAN": {"vacuum_step_hafnia_less_silica_eV": -0.969, "slab_gap_eV": 4.365, "highest_filled_state_shares": {"Si": 0.0, "O": 0.96, "Hf": 0.03, "Ge": 0.0, "Ho": 0.01}, "lowest_empty_state_shares": {"Si": 0.05, "O": 0.61, "Hf": 0.09, "Ge": 0.17, "Ho": 0.09}, "threshold_shift_V": -0.558, "largest_force_left_eV_per_angstrom": 0.066, "dopants": {"Ge": {"effective_coordination_number": 4.15, "oxygen_bond_angstrom": 1.773, "share_of_its_oxygens_on_Si": 0.27, "share_of_its_oxygens_on_Hf": 0.47}, "Ho": {"effective_coordination_number": 4.92, "oxygen_bond_angstrom": 2.219, "share_of_its_oxygens_on_Si": 0.11, "share_of_its_oxygens_on_Hf": 0.79}}, "Si_O_Si_bridges": 45, "oxygens_on_one_Si": 6, "O_O_bonds": 0}, "structure_from_the_learned_potentials": {"cell_angstrom": [10.5, 10.5, 29.0], "elements": "Si Si O O Si O Si O Si Si O O O O O O Si O O Si O O Si O O O O O Si O O O O Si O O Si Si O O Si O Si Si O O Si Si O O O O O O Si O O O O O O O Si O O Si O Si Si O O Si O O O Hf Hf O Hf Hf O Hf Hf O O O O O O Hf O O O O O O O O O Hf Hf O O O Hf Hf O O O Hf O O O O Hf O Hf O O Hf Hf O Hf Hf Hf Hf O O O O O Hf O Hf O O O O O Hf O O O Hf O Ge Ho O Ge O Ge O O O Ho O O O Ho O O O O Ge O Ho", "tags": "1010111100011110001000011011000000011001111000111010100111000110000100011122122211121221221112212221211211121222212111221211212111222211212111221111111111111111111111", "positions_angstrom": [[0.27, 3.765, 11.887], [3.743, 7.962, 6.058], [8.325, 7.068, 11.977], [6.683, 7.696, 7.953], [9.092, 5.855, 11.251], [1.293, 7.86, 9.367], [6.615, 10.073, 11.893], [2.718, 5.63, 9.09], [7.82, 4.75, 7.111], [2.595, 2.684, 7.387], [5.491, 1.182, 6.224], [6.124, 0.448, 13.122], [0.708, 7.638, 18.34], [5.974, 2.993, 11.79], [5.837, 10.008, 10.456], [7.615, 5.301, 8.629], [2.109, 6.927, 8.367], [10.08, 1.79, 8.223], [6.199, 6.778, 10.386], [6.416, 6.373, 8.837], [4.412, 10.348, 8.186], [3.906, 3.559, 7.706], [4.159, 0.345, 6.65], [10.37, 10.404, 12.707], [6.323, 8.522, 12.481], [9.396, 4.462, 6.947], [3.651, 2.423, 12.679], [4.249, 1.473, 10.361], [6.806, 7.455, 6.341], [1.114, 6.364, 7.235], [6.284, 1.548, 8.72], [2.072, 2.208, 8.823], [2.573, 7.153, 5.205], [4.028, 4.717, 8.827], [5.128, 5.672, 8.174], [0.344, 3.408, 10.302], [10.174, 7.849, 9.394], [6.64, 1.864, 7.155], [7.368, 5.939, 6.085], [1.668, 3.833, 12.644], [10.236, 1.327, 13.476], [10.316, 5.296, 12.099], [9.718, 10.294, 11.24], [9.496, 8.738, 6.413], [3.752, 9.564, 5.758], [1.523, 3.654, 6.714], [4.452, 2.767, 11.295], [0.572, 2.045, 9.452], [4.221, 4.065, 10.317], [0.493, 5.216, 5.018], [8.03, 4.6, 11.285], [6.892, 3.44, 6.878], [9.834, 2.606, 12.546], [9.544, 8.254, 7.974], [1.056, 6.641, 5.643], [9.628, 6.39, 9.828], [9.793, 8.867, 10.548], [0.194, 0.792, 10.393], [3.296, 7.754, 7.622], [2.926, 1.389, 6.496], [8.011, 1.134, 6.758], [8.465, 0.459, 18.128], [2.383, 2.793, 13.638], [10.473, 7.84, 5.46], [5.292, 7.533, 5.725], [9.605, 1.288, 6.729], [10.063, 10.273, 6.348], [5.196, 0.564, 9.424], [0.107, 3.94, 6.01], [7.954, 8.522, 5.871], [10.096, 2.412, 5.621], [6.715, 7.079, 11.895], [3.443, 3.565, 17.826], [6.767, 9.484, 16.313], [1.996, 4.049, 22.165], [8.716, 0.548, 23.547], [7.154, 2.193, 18.586], [4.714, 7.554, 21.972], [3.469, 0.55, 23.557], [6.13, 2.3, 22.446], [9.524, 4.137, 15.31], [1.971, 9.296, 18.736], [1.899, 2.24, 18.585], [9.967, 4.052, 21.961], [0.651, 2.327, 20.262], [9.966, 0.551, 21.965], [4.765, 2.303, 23.923], [5.924, 0.581, 18.386], [4.715, 0.554, 21.969], [0.883, 5.8, 22.447], [8.588, 9.238, 19.927], [8.598, 5.816, 20.026], [3.085, 0.524, 18.3], [9.964, 7.551, 21.962], [1.995, 7.552, 22.167], [6.176, 4.0, 18.491], [10.013, 2.303, 23.921], [7.573, 9.301, 23.971], [7.573, 5.796, 23.976], [7.102, 9.329, 18.408], [6.13, 9.3, 22.449], [8.508, 7.408, 15.142], [4.216, 5.524, 16.245], [2.323, 2.3, 23.982], [9.841, 7.517, 19.852], [9.695, 0.5, 19.887], [0.644, 2.516, 16.817], [2.324, 9.301, 23.981], [0.615, 9.288, 20.342], [3.468, 7.55, 23.559], [7.245, 0.55, 22.155], [4.715, 4.058, 21.971], [1.995, 0.55, 22.169], [0.662, 5.797, 16.378], [0.882, 2.3, 22.45], [5.882, 2.245, 20.316], [7.233, 5.772, 18.56], [5.926, 5.849, 20.267], [10.014, 9.296, 23.921], [8.719, 7.546, 23.548], [9.983, 4.196, 19.878], [7.572, 2.298, 23.97], [4.472, 0.563, 19.855], [4.559, 7.552, 19.769], [0.882, 9.299, 22.45], [9.956, 7.494, 16.437], [7.245, 4.05, 22.157], [9.063, 1.117, 14.569], [7.163, 3.526, 14.108], [8.582, 7.506, 17.984], [7.242, 7.548, 22.163], [3.468, 4.05, 23.558], [10.014, 5.797, 23.918], [8.718, 4.047, 23.546], [0.57, 5.862, 20.407], [0.616, 0.476, 18.446], [4.765, 5.801, 23.933], [7.745, 2.45, 16.582], [2.322, 5.801, 23.978], [4.579, 4.025, 19.816], [3.501, 5.735, 19.656], [0.247, 9.227, 16.182], [4.767, 9.303, 23.927], [6.128, 5.798, 22.454], [1.27, 1.629, 14.014], [4.124, 3.777, 16.143], [6.52, 7.408, 15.598], [5.873, 9.252, 20.159], [10.477, 4.184, 16.828], [6.163, 5.884, 12.903], [6.862, 4.246, 12.546], [5.213, 2.497, 15.82], [7.084, 5.392, 16.404], [6.049, 7.452, 18.184], [2.496, 5.935, 17.708], [8.66, 2.359, 19.877], [8.124, 0.035, 11.445], [1.01, 4.245, 18.47], [9.96, 0.68, 16.488], [3.355, 7.922, 18.103], [2.779, 3.485, 15.024], [3.341, 9.29, 20.213], [9.029, 4.389, 17.98], [7.842, 3.985, 15.688], [3.366, 2.369, 20.067], [6.634, 1.041, 15.077]]}, "structure_after_r2SCAN": {"cell_angstrom": [10.5, 10.5, 29.0], "elements": "Si Si O O Si O Si O Si Si O O O O O O Si O O Si O O Si O O O O O Si O O O O Si O O Si Si O O Si O Si Si O O Si Si O O O O O O Si O O O O O O O Si O O Si O Si Si O O Si O O O Hf Hf O Hf Hf O Hf Hf O O O O O O Hf O O O O O O O O O Hf Hf O O O Hf Hf O O O Hf O O O O Hf O Hf O O Hf Hf O Hf Hf Hf Hf O O O O O Hf O Hf O O O O O Hf O O O Hf O Ge Ho O Ge O Ge O O O Ho O O O Ho O O O O Ge O Ho", "tags": "1010111100011110001000011011000000011001111000111010100111000110000100011122122211121221221112212221211211121222212111221211212111222211212111221111111111111111111111", "positions_angstrom": [[0.379, 3.802, 11.873], [3.743, 7.962, 6.058], [8.377, 7.035, 11.918], [6.683, 7.696, 7.953], [9.15, 5.833, 11.178], [1.322, 7.9, 9.348], [6.732, 10.115, 11.948], [2.715, 5.626, 9.095], [7.82, 4.75, 7.111], [2.595, 2.684, 7.387], [5.491, 1.182, 6.224], [6.365, 0.47, 13.232], [1.42, 7.989, 18.16], [6.041, 2.999, 11.843], [5.9, 10.072, 10.525], [7.615, 5.301, 8.629], [2.109, 6.927, 8.367], [10.08, 1.79, 8.223], [6.209, 6.832, 10.369], [6.416, 6.373, 8.837], [4.412, 10.348, 8.186], [3.906, 3.559, 7.706], [4.159, 0.345, 6.65], [10.538, 10.429, 12.68], [6.465, 8.542, 12.508], [9.396, 4.462, 6.947], [3.696, 2.411, 12.623], [4.285, 1.501, 10.342], [6.806, 7.455, 6.341], [1.114, 6.364, 7.235], [6.284, 1.548, 8.72], [2.072, 2.208, 8.823], [2.573, 7.153, 5.205], [4.028, 4.717, 8.827], [5.128, 5.672, 8.174], [0.406, 3.435, 10.287], [10.205, 7.866, 9.385], [6.64, 1.864, 7.155], [7.368, 5.939, 6.085], [1.763, 3.903, 12.655], [10.426, 1.353, 13.443], [10.356, 5.306, 12.076], [9.813, 10.299, 11.241], [9.496, 8.738, 6.413], [3.752, 9.564, 5.758], [1.523, 3.654, 6.714], [4.532, 2.783, 11.282], [0.583, 2.06, 9.444], [4.297, 4.085, 10.312], [0.493, 5.216, 5.018], [8.095, 4.586, 11.149], [6.892, 3.44, 6.878], [9.994, 2.594, 12.502], [9.544, 8.254, 7.974], [1.056, 6.641, 5.643], [9.706, 6.382, 9.775], [9.845, 8.861, 10.566], [0.258, 0.788, 10.366], [3.296, 7.754, 7.622], [2.926, 1.389, 6.496], [8.011, 1.134, 6.758], [9.174, 0.831, 17.984], [2.538, 2.897, 13.645], [10.473, 7.84, 5.46], [5.292, 7.533, 5.725], [9.605, 1.288, 6.729], [10.063, 10.273, 6.348], [5.217, 0.556, 9.436], [0.107, 3.94, 6.01], [7.954, 8.522, 5.871], [10.096, 2.412, 5.621], [6.764, 7.094, 11.867], [4.069, 3.901, 17.667], [7.363, 9.804, 16.241], [2.738, 4.415, 22.016], [9.458, 0.914, 23.398], [7.87, 2.563, 18.472], [5.456, 7.919, 21.822], [4.211, 0.916, 23.407], [6.872, 2.665, 22.297], [10.069, 4.374, 15.177], [2.705, 9.643, 18.585], [2.584, 2.593, 18.449], [10.708, 4.418, 21.812], [1.381, 2.675, 20.122], [10.707, 0.916, 21.815], [5.507, 2.669, 23.774], [6.632, 0.955, 18.239], [5.457, 0.919, 21.82], [1.624, 6.166, 22.297], [9.329, 9.604, 19.785], [9.32, 6.186, 19.874], [3.794, 0.882, 18.162], [10.706, 7.917, 21.812], [2.737, 7.918, 22.017], [6.862, 4.362, 18.37], [10.755, 2.668, 23.772], [8.315, 9.667, 23.821], [8.314, 6.162, 23.826], [7.818, 9.682, 18.289], [6.872, 9.666, 22.299], [9.133, 7.794, 15.032], [4.619, 5.802, 15.962], [3.064, 2.666, 23.833], [10.573, 7.876, 19.699], [10.43, 0.859, 19.739], [1.222, 2.864, 16.747], [3.065, 9.666, 23.832], [1.361, 9.642, 20.189], [4.209, 7.916, 23.409], [7.986, 0.916, 22.006], [5.457, 4.423, 21.822], [2.737, 0.916, 22.019], [1.252, 6.115, 16.22], [1.624, 2.665, 22.301], [6.604, 2.602, 20.177], [7.938, 6.119, 18.411], [6.651, 6.224, 20.121], [10.756, 9.662, 23.772], [9.461, 7.912, 23.398], [10.685, 4.566, 19.739], [8.314, 2.663, 23.82], [5.187, 0.926, 19.705], [5.275, 7.891, 19.605], [1.623, 9.665, 22.3], [10.625, 7.862, 16.265], [7.987, 4.416, 22.007], [9.334, 1.172, 14.604], [7.683, 3.716, 13.965], [9.291, 7.873, 17.846], [7.984, 7.914, 22.014], [4.209, 4.416, 23.408], [10.756, 6.163, 23.769], [9.46, 4.413, 23.396], [1.303, 6.232, 20.252], [1.325, 0.808, 18.279], [5.506, 6.166, 23.784], [8.201, 2.807, 16.45], [3.064, 6.166, 23.828], [5.28, 4.38, 19.68], [4.22, 6.078, 19.48], [0.925, 9.588, 16.016], [5.508, 9.668, 23.778], [6.87, 6.163, 22.305], [1.422, 1.722, 14.081], [4.55, 4.062, 15.915], [7.149, 7.791, 15.499], [6.606, 9.601, 20.003], [11.06, 4.522, 16.672], [6.231, 5.871, 12.829], [6.991, 4.282, 12.476], [5.634, 2.802, 15.543], [7.68, 5.739, 16.224], [6.753, 7.789, 18.014], [3.116, 6.275, 17.574], [9.4, 2.717, 19.744], [8.232, 0.064, 11.455], [1.664, 4.609, 18.325], [10.66, 1.022, 16.345], [4.057, 8.242, 17.952], [3.093, 3.636, 14.944], [4.078, 9.639, 20.054], [9.651, 4.719, 17.852], [8.364, 4.29, 15.508], [4.081, 2.725, 19.921], [7.076, 1.264, 15.086]]}, "notes_on_the_results": {"known_limit": "Where our DFT code holds a lanthanide's 4f shell in the core, it uses pslibrary's PAW files with an added f projector. That projector was set by agreement with VASP, so a repeat in VASP isn't wholly independent. "}, "run_times": ["melt and quench of 2 cells with the learned potential PET-MAD, 64 runs (166 atoms): 2,345 to 5,804 s each on 4 vCPUs (AMD EPYC, Intel Xeon).", "r²SCAN relaxation in our DFT code, 127 runs (166 atoms): 104 to 1,293 s each on 16 vCPUs (AMD EPYC, Intel Xeon).", "HSE06 single point in our DFT code, 4 runs (166 atoms): 643 to 992 s each on 16 vCPUs (AMD EPYC)."]}